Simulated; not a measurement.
{"formula": "UMnB4", "space_group": "Pbam", "property": "Bader charges", "method": {"name": "r²SCAN, with Bader's analysis of the density", "program": "our DFT code", "known_error": "In our tests on over 100 crystals, our DFT code's and VASP's mean charges of an element differed by 0.01 e in the median, and by about 0.3 e at most, in perchlorates, where our DFT code's match a calculation with all the electrons."}, "notes": ["A Bader charge is not an oxidation state: in a salt it's usually smaller, and in an alloy it also counts how the atoms share the space.", "Our own script averages the atoms' charges, and gives any maximum of the density on a bond between two like atoms of a non-metal or metalloid to those atoms.", "Electrons between the atoms, as in an electride, count as an atom's unless the density has a maximum there.", "The values leave out spin–orbit coupling.", "The remaining notes are on the crystal's structure and ground state.", "A partly filled 5f shell has several states in r²SCAN, and a calculation can end in one that is up to 0.1 eV per atom above the lowest, with another gap and another ranking of the magnetic orders. In our tests, r²SCAN's volumes for metals with moments on uranium ran from 4% too small to 7% too large.", "DFT can miss strong correlation in the 5f bands of uranium, so the real states at the Fermi level may be quite different.", "r²SCAN can give a metal moments that are too large, or that the real one lacks, and can choose the wrong order."], "caution": "The crystal's structure or ground state is in some doubt; see the notes after the results.", "values": {"mean_charges_e": {"U": 1.68, "Mn": 0.61, "B": -0.57}, "mean_basin_volumes_Å3": {"U": 16.5, "Mn": 9.5, "B": 8.0}}, "structure": {"cell": {"a": 5.869, "b": 11.371, "c": 3.482}, "sites": [["U", "4g", 0.1274, 0.1504, 0], ["Mn", "4g", 0.1348, 0.4101, 0], ["B", "4h", 0.0257, 0.6911, 0.5], ["B", "4h", 0.113, 0.5457, 0.5], ["B", "4h", 0.1359, 0.9664, 0.5], ["B", "4h", 0.2161, 0.8129, 0.5]], "relaxed_in": "r²SCAN", "starting_structure": "a calculated one from the Materials Project"}, "ground_state": {"method": "r²SCAN", "program": "our DFT code", "energy_above_hull_meV_per_atom": 11, "magnetic_order": "antiferromagnetic"}, "notes_on_the_results": {"notes": ["The remaining notes are on the crystal's structure and ground state.", "The ground state's moments on uranium are the spins alone, without the orbital moments that spin–orbit coupling brings. The real moments on uranium, and their order, may be quite different, and in many such metals they vanish.", "Spin–orbit coupling takes the ground state's density of states at the Fermi level from 0.32 to 0.48 per eV per atom."]}, "run_times": {"this_property": ["Our DFT code, r²SCAN single point with Bader charges (48 atoms, 180 k-points, spin-polarised): 2.8 min on 16 vCPUs (AMD EPYC)."]}}